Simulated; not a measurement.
{"formula": "K2YbMgAs2", "space_group": "P-4m2", "property": "spin–orbit splittings at the band edges", "method": {"name": "r²SCAN with spin–orbit coupling", "program": "dft", "known_error": "In our tests on 11 semiconductors with no atom heavier than tellurium, r²SCAN's split-off energies were typically 5% under the measured ones (in Carrier and Wei, arXiv:cond-mat/0403409), while its gaps are usually too narrow, and its spin splittings have had only one test against measurement (Sakano et al., arXiv:1205.3005)."}, "notes": ["The bands, and so the gap, were made self-consistent with spin–orbit coupling, with no atom moved.", "Coordinates of k are in the reciprocal axes of the conventional cell.", "The remaining notes are on the crystal's structure and ground state.", "r²SCAN binds trivalent Yb too weakly, by about 0.6 eV for each Yb atom beyond its usual error, and divalent YbCl₂ by 0.4, in our tests against measurement.", "r²SCAN puts ytterbium's filled 4f states too high, so the real gap may be much wider than r²SCAN's.", "The ground state's two gaps alone don't show whether spin–orbit coupling has inverted the bands.", "With spin–orbit coupling a gap in r²SCAN+rVV10 is usually too narrow, unless the bands are inverted, so it needn't be nearer the real one than the gap without."], "caution": "Some of these results are doubtful; see the notes after them.", "structure": {"cell": {"a": 4.742, "c": 7.752}, "sites": [["K", "2g", 0, 0.5, 0.3666], ["Yb", "1a", 0, 0, 0], ["Mg", "1b", 0.5, 0.5, 0], ["As", "2g", 0, 0.5, 0.8044]], "relaxed_in": "r²SCAN+rVV10", "starting_structure": "a calculated one from the Open Quantum Materials Database"}, "values": {"r²SCAN_gap_without_the_coupling_eV": 0.28, "r²SCAN_gap_with_the_coupling_eV": 0.11, "valence_top_at": "near k = (0.25, 0.25, 0)", "conduction_bottom_at": "Γ", "valence_spin_splitting_meV": 36, "conduction_spin_splitting_meV": 0, "conduction_spin_splitting_coefficient_α_eV_Å": "under 0.05"}, "ground_state": {"method": "r²SCAN+rVV10", "program": "dft", "energy_above_hull_meV_per_atom": 16, "magnetic_order": "none"}, "notes_on_the_results": {"notes": ["In so narrow a gap the coupling may have inverted the bands, which this calculation doesn't check.", "Without the coupling, neither edge is a threefold level that lies clear of the other bands, so no split-off energy is given.", "Spins at the valence edge: the band's two branches lie 36 meV apart. The edge is a valley away from the k-points at which time reversal makes them meet, so it has no linear coefficient. Of such points the band comes nearest to the edge at M, 26 meV lower, near which its branches part by 2αk, with α of 0.05 eV Å across [0 0 1] and next to nothing along it.", "Spins at the conduction edge: the band's two branches lie within 1 meV of each other. Near Γ they have no splitting that is linear in k, or one with a coefficient under 0.05 eV Å. The fit gives about 0.038, which is too small to be resolved here."]}, "run_times": {"this_property": ["r²SCAN single point, 2 runs (6 atoms): 7 s (75 k-points) and 11 s (216 k-points) on 4 vCPUs (Intel Xeon).", "r²SCAN single point with band energies, 2 runs (6 atoms, 128 k-points): 16 s (bands at 10 k-points) and 27 s (bands at 89 k-points) on 4 vCPUs (Intel Xeon).", "r²SCAN+SOC single point with band energies (6 atoms, 96 k-points, with a search for the band edges over many further k-points): 29 s on 16 vCPUs (Intel Xeon).", "Together these used 12 vCPU-minutes."]}}